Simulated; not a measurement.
{"formula": "Cu5Ga", "space_group": "C2/m", "property": "relaxed structure and formation energy", "method": {"name": "r²SCAN", "program": "dft", "known_error": "On alloys and other crystals with few anions or none in our tests, it missed measured formation enthalpies by 0.05 eV per atom and volumes by 1.5% on average. Its competing phases and elements may have used any of our builds. Put on one zero, their energies agreed within 0.13 meV per atom in nine of ten, but about one magnetic run in fifty ended in another state."}, "notes": ["A learned potential took the relaxation's first steps, and DFT finished it. No distortion of lower symmetry was looked for, except any that an order of spins or orbitals brings, so the crystal may be unstable against one.", "The hull is built from a list of measured and predicted phases of these elements, in the same method. Most of those were relaxed by a learned potential and then loosely by DFT, which in a few left the potential's cell as it was.", "In our tests the cohesive energies of 22 transition metals missed by 0.4 eV per atom on average, and a compound carries its elements' errors in proportion.", "The states at the Fermi level are averaged over about 0.1 eV.", "A label such as Cu1 counts that element's sites, in the structure's order.", "The formation energy is relative to fcc Cu and α-Ga."], "structure": {"cell": {"a": 8.12, "b": 3.649, "c": 5.113, "beta": 109.33}, "sites": [["Cu", "2a", 0, 0, 0], ["Cu", "4i", 0.3322, 0, 0.6701], ["Cu", "4i", 0.3339, 0, 0.1639], ["Ga", "2c", 0, 0, 0.5]], "relaxed_in": "r²SCAN", "before_relaxation": {"source": "a calculated one from the Alexandria database", "space_group": "C2/m", "cell": {"a": 8.123, "b": 3.761, "c": 5.131, "beta": 107.91}, "sites": [["Cu", "2a", 0, 0, 0], ["Cu", "4i", 0.3324, 0, 0.67], ["Cu", "4i", 0.3343, 0, 0.1639], ["Ga", "2c", 0, 0, 0.5]]}}, "values": {"formation_energy_eV_per_atom": -0.068, "energy_above_hull_meV_per_atom": 7, "cohesive_energy_eV_per_atom": 3.79, "band_gap_eV": 0.0, "states_at_fermi_level_per_eV_per_atom": 0.29, "unenhanced_sommerfeld_coefficient_mJ_per_K2_per_mol_of_atoms": 0.68, "density_g_per_cm3": 9.0, "volume_Å3_per_atom": 11.91, "magnetic_order": "none", "dimensions_of_bonding": 3, "is_polar": false, "nearest_neighbours_Å": {"Cu–Cu": 2.52, "Cu–Ga": 2.55}, "neighbours": {"Cu1": "10 Cu (4 at 2.55, 2 at 2.56 and 4 at 2.57 Å) and 2 Ga at 2.56 Å [cuboctahedron]", "Cu2": "9 Cu at 2.52 to 2.59 Å and 3 Ga (1 at 2.55 and 2 at 2.59 Å) [cuboctahedron]", "Cu3": "10 Cu at 2.52 to 2.59 Å and 2 Ga at 2.56 Å [cuboctahedron]", "Ga": "12 Cu (2 at 2.55, 6 at 2.56 and 4 at 2.59 Å) [cuboctahedron]"}, "shortest_distances_of_other_pairs_Å": {"Ga–Ga": 3.65}, "lowest_mixture_of_other_formulas": [{"formula": "Cu4Ga", "space_group": "Pnma", "share_of_atoms": 0.833, "formation_energy_eV_per_atom": -0.087, "structure_is_by_analogy": true}, {"formula": "Cu", "share_of_atoms": 0.167}], "energy_above_that_mixture_meV_per_atom": 5}, "notes_on_the_results": {"notes": ["The crystal lies 7 meV per atom above another structure of this formula, one built by analogy with a form of Cu₅Al, in space group P-62m. That structure has a formation energy of −0.075 eV per atom and 11.9 Å³ per atom, and is listed with 6 atoms in its primitive cell. On its own mesh of k-points, that structure's gap is zero in r²SCAN.", "No lower state came from starting with parallel spins."]}, "run_times": {"relaxation_and_ground_state": ["The learned potential PET-MAD, first guess at the structure, which DFT may not use (6 atoms): 12 s on 4 vCPUs (AMD EPYC).", "r²SCAN single point, 5 runs (6 atoms): from 13 s (135 k-points, spin-polarised) to 35 s (1,280 k-points) on 4 vCPUs (Intel Xeon), summing to 1.9 min.", "r²SCAN relaxation, 2 runs (6 atoms): 14 s (540 k-points, 8 steps) and 25 s (1,280 k-points, 6 steps) on 16 vCPUs (Intel Xeon).", "r²SCAN single point with band energies (6 atoms, 600 k-points, bands at 860 k-points): 14 s on 16 vCPUs (Intel Xeon).", "Together these used 23 vCPU-minutes."]}}